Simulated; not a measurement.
{"formula": "Ga4SnSe7", "space_group": "Pc", "property": "relaxed structure and ground state", "method": {"name": "r²SCAN0", "program": "dft", "in_general": "The crystal is relaxed with density functional theory in a plane-wave PAW code, using r²SCAN0, a hybrid of r²SCAN with a quarter of exact exchange, with spin. DFT starts from a learned potential's guess (PET-MAD or PET-OMat) where that lies near the starting structure, and from the starting structure too where the guess goes far. A few collinear magnetic orders are tried wherever a moment survives, and the relaxation keeps the starting symmetry unless such an order lowers it. All this is at 0 K, for perfectly ordered crystals, without zero-point energy, spin–orbit coupling, a Hubbard U or long-range dispersion forces. Here r²SCAN relaxes each crystal first and searches its magnetic orders. r²SCAN0 then relaxes it again on a coarser k-mesh, and its energy is corrected to the usual mesh by the change that r²SCAN shows between the two. In HSE06, where we tested it, that leaves an error of about 2 meV per atom in an insulator, and up to 20 in a metal. Where both functionals give a crystal no moments and a gap of over 0.15 eV, and r²SCAN shows that the coarser mesh displaces its structure, that is corrected in the same way.", "caveats": ["Here k is in the reciprocal axes of the conventional cell. r²SCAN0 is meant for wide gaps. In our tests, those that it put under 5 eV were 0.8 eV too wide on average."]}, "values": {"volume_Å3_per_atom": 26.84, "density_g_per_cm3": 4.9, "formation_energy_eV_per_atom": -0.744, "band_gap_eV": 3.49, "least_direct_gap_eV": 3.63, "magnetic_order": "none"}, "structure": {"cell": {"a": 7.621, "b": 6.721, "c": 13.109, "beta": 106.36}, "sites": [["Ga", "2a", 0, 0.0583, 0], ["Ga", "2a", 0.2466, 0.4254, 0.5062], ["Ga", "2a", 0.3681, 0.2464, 0.2407], ["Ga", "2a", 0.501, 0.0705, 0.0019], ["Sn", "2a", 0.8442, 0.3581, 0.1918], ["Se", "2a", 0.0896, 0.0577, 0.1919], ["Se", "2a", 0.2126, 0.2428, 0.9258], ["Se", "2a", 0.3652, 0.4184, 0.6918], ["Se", "2a", 0.4794, 0.2663, 0.4358], ["Se", "2a", 0.6026, 0.0536, 0.1938], ["Se", "2a", 0.7303, 0.2605, 0.9556], ["Se", "2a", 0.9566, 0.2726, 0.4338]], "relaxed_in": "r²SCAN0", "starting_structure": "a measured one from the Crystallography Open Database", "before_relaxation": {"space_group": "Pc", "cell": {"a": 7.577, "b": 6.666, "c": 13.023, "beta": 106.68}, "sites": [["Ga", "2a", 0, 0.0616, 0], ["Ga", "2a", 0.2491, 0.4235, 0.5075], ["Ga", "2a", 0.3723, 0.2482, 0.2421], ["Ga", "2a", 0.5039, 0.0732, 0.0023], ["Sn", "2a", 0.8464, 0.3718, 0.1912], ["Se", "2a", 0.09, 0.0601, 0.1941], ["Se", "2a", 0.2121, 0.2449, 0.9241], ["Se", "2a", 0.3688, 0.412, 0.6948], ["Se", "2a", 0.4854, 0.2689, 0.439], ["Se", "2a", 0.6092, 0.056, 0.1958], ["Se", "2a", 0.7288, 0.2666, 0.9505], ["Se", "2a", 0.9546, 0.2755, 0.4351]]}}, "measured": ["Measured at an unlisted temperature: a = 7.577 Å, b = 6.666 Å, c = 13.023 Å and β = 106.68° (Luo et al., Chemistry of Materials, 2014; COD 4001921). The relaxed volume is 2.2% larger. In the measured cell, the relaxed fractional coordinates put every atom within 0.10 Å of its measured place."], "notes_on_the_results": {"notes": ["Relaxed Ga₄SnSe₇: space group Pc, 24 atoms in the primitive cell, 26.84 Å³ per atom, 4.90 g/cm³", "Neighbours: Ga1, Ga2, Ga3 and Ga4 have 4 Se at 2.34 to 2.46 Å [GaSe₄ tetrahedron, angles 102 to 120°]. Sn has 4 Se at 2.75 to 3.10 Å [SnSe₄, all to one side, with angles of 81, 83, 85 and 157°]. Se1, Se5 and Se6 have 2 Ga at 2.38 to 2.42 Å (101 to 106° apart) and 1 Sn at 2.75 to 3.04 Å. Se2 and Se4 have 3 Ga at 2.41 to 2.46 Å. Se3 has 2 Ga at 2.34 Å (104° apart). Se7 has 2 Ga at 2.38 Å (104° apart) and 1 Sn at 3.10 Å. The shortest Ga–Sn distance is 3.62 Å and Ga–Ga 3.68 Å.", "Formation energy: −0.744 eV per atom, from α-Ga (space group Cmce), grey Sn (space group Fd-3m) and trigonal Se (space group P3_121).", "Magnetism: no moments.", "r²SCAN had relaxed the crystal to 27.14 Å³ per atom.", "Band gap (r²SCAN0): 3.49 eV, indirect, from the zone-boundary point k = (0.5, 0, 0) to Γ. The least direct gap is 3.63 eV, at Γ. On this structure r²SCAN's gap is 2.13 eV, and its least direct gap is 2.22 eV. Here k is in the reciprocal axes of the conventional cell. r²SCAN0 is meant for wide gaps. In our tests, those that it put under 5 eV were 0.8 eV too wide on average."]}, "run_times": {"this_calculation": ["The learned potential PET-MAD, first guess at the structure, which DFT may not use (24 atoms): 11 s on 4 vCPUs (AMD EPYC).", "r²SCAN single point, 3 runs (24 atoms): from 22 s (18 k-points, spin-polarised) to 27 s (72 k-points) on 16 vCPUs (AMD EPYC), summing to 73 s.", "r²SCAN single point (24 atoms, 12 k-points): 15 s on 4 vCPUs (AMD EPYC).", "r²SCAN relaxation (24 atoms, 18 k-points, 9 steps): 28 s on 16 vCPUs (AMD EPYC).", "r²SCAN0 relaxation (24 atoms, 12 k-points, 6 steps): 79 s on 32 vCPUs (AMD EPYC).", "r²SCAN single point with band energies, 3 runs (24 atoms, 18 k-points): from 13 s (bands at 11 k-points) to 36 s (bands at 68 k-points) on 16 vCPUs, summing to 83 s.", "r²SCAN0 single point with band energies (24 atoms, 18 k-points, bands at 4 k-points): 68 s on 32 vCPUs (AMD EPYC).", "Together these used 2.2 vCPU-hours."]}}